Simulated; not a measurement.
{"formula": "Cs2AgScF6", "space_group": "Fm-3m", "property": "band gap", "method": {"name": "HSE06, without phonons or spin–orbit coupling, but for the values that name the coupling", "program": "dft"}, "structure": {"cell": {"a": 8.973}, "sites": [["Cs", "8c", 0.25, 0.25, 0.25], ["Ag", "4a", 0, 0, 0], ["Sc", "4b", 0.5, 0.5, 0.5], ["F", "24e", 0.2745, 0, 0]], "relaxed_in": "r²SCAN", "starting_structure": "a calculated one from the Materials Project"}, "values": {"band_gap_eV": 5.72, "gap_type": "indirect", "valence_top_at": "L", "conduction_bottom_at": "Γ", "least_direct_gap_eV": 5.96, "least_direct_gap_at": "Γ", "band_gap_with_spin_orbit_eV": 5.65}, "ground_state": {"method": "r²SCAN", "program": "dft", "energy_above_hull_meV_per_atom": 0, "band_gap_eV": 4.26, "magnetic_order": "none"}, "notes_on_the_results": {"notes": ["The gap with spin–orbit coupling is HSE06's, less the 0.07 eV that the coupling takes from the gap in r²SCAN on this structure."], "on_the_method": {"known_error": "In our tests on ten ionic halides to which it gave 4 to 6 eV, HSE06 was 1.1 to 2.6 eV narrower than the measured band gap."}}, "run_times": {"this_property": ["HSE06 single point with band energies (10 atoms, 3×3×3 k-mesh, bands at 4 k-points): 13 s on 16 vCPUs (AMD EPYC).", "r²SCAN+SOC single point with band energies (10 atoms, 4×4×4 k-mesh, with a search for the band edges over many further k-points): 6 s on 16 vCPUs (AMD EPYC).", "Together these used 5.1 vCPU-minutes.", "Of these, the runs added for a study of the band edges with spin–orbit coupling (methods run: r²SCAN+SOC) used 96 vCPU-seconds.", "A calculation may also rest on runs that weren't added for it."]}}